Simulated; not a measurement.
{"formula": "LaPt3Sb", "space_group": "I4mm", "property": "optical response and colour of a metal", "method": {"name": "r²SCAN", "program": "dft", "known_error": "In our tests on 21 metals, its reflectance near 633 nm missed the measured one by 4 percentage points in the median, but by 19 to 28 in copper, TiN and AuAl₂, and in an earlier test by 38 in VN."}, "notes": ["The spectrum is that of independent particles, without local fields or spin–orbit coupling. The free electrons' damping isn't calculated, but taken as 0.1 eV. The transitions between bands are smeared by 0.1 eV, and their lifetimes, which would smooth peaks and dips, are left out.", "A reflectance is a flat surface's at normal incidence, and the colour is that of its mirror reflection in daylight. They and ε are means over polarisations. The film is free-standing and has that mean ε, and the sunlight is AM1.5G. The sphere is far smaller than the wavelength, and a value for a range is a mean over photon energy. The dip is the lowest clear local minimum from 390 to 750 nm, and its place is only rough.", "r²SCAN misplaces the f levels of La, so the transitions from or to them are unreliable.", "The lowest plasmon is taken as the first energy at which ε₁ rises through zero with an ε₂ under 2, or under 5 if that zero is sharp. The strongest peak of energy loss can lie far higher. Over 8 eV ε₁ often grazes zero, so the plasmon can be many eV wide, and another zero could have counted. Its energy hasn't been tested against measurement."], "caution": "The crystal's structure or ground state is in some doubt; see the notes after the results.", "values": {"unscreened_plasma_energy_of_free_electrons_eV": 3.56, "least_unscreened_plasma_energy_over_polarisations_eV": 3.49, "polarisation_of_plasmon_and_onset": "none, as they are those of the mean ε", "lowest_plasmon_eV": 12.99, "interband_onset_eV": null, "reflectance_percent": {"450 nm": 46, "550 nm": 50, "633 nm": 42, "650 nm": 40}, "permittivity_at_633_nm": {"ε1": 7.0, "ε2": 14}, "dip_in_reflectance": {"wavelength_nm": 650, "reflectance_percent": 40}, "interband_ε2": {"0.5 eV": 28, "0.75 eV": 45, "1 eV": 31, "1.25 eV": 35, "1.5 eV": 26, "2 eV": 16, "3 eV": 15, "5 eV": 7.2}, "colour_CIELAB": {"L*": 76, "a*": -6, "b*": 3, "C*": 6}, "sunlight_absorbed_by_an_opaque_piece_percent": 45, "daylight_through_a_10_nm_film_percent": 25, "width_of_hyperbolic_range_eV": 0.0, "absorption_of_a_small_sphere_in_water_um2_per_um3": {"400 to 700 nm": 15, "700 to 1350 nm": 5.4}, "mean_interband_ε2_from_800_to_2500_nm": 34}, "structure": {"cell": {"a": 4.22, "c": 11.795}, "sites": [["La", "2a", 0, 0, 0], ["Pt", "2a", 0, 0, 0.4294], ["Pt", "4b", 0, 0.5, 0.2773], ["Sb", "2a", 0, 0, 0.6461]], "relaxed_in": "r²SCAN", "starting_structure": "a guess, made by putting other elements into a known structure and scaling its cell"}, "ground_state": {"method": "r²SCAN", "program": "dft", "energy_above_hull_meV_per_atom": 78, "magnetic_order": "none"}, "notes_on_the_results": {"notes": ["The free electrons' plasma energy is 3.56 eV (3.5 across c and 3.7 along c). The mean ε₁ first rises through zero at 0.54 eV, but with an ε₂ of 37 that is too damped to count as a plasmon. The lowest zero that is sharp, or has little loss, is the plasmon at 12.99 eV.", "Up to 8 eV, the mean ε₂ of the transitions between bands has local peaks of 45 at 0.8 eV and 19 at 2.2 eV. It is already over 1 at 0.3 eV, the lowest energy that is looked at, so no onset is given. A clear window, in which it stays under 1 just above the plasmon, is looked for only where the plasmon lies under 5 eV.", "At 633 nm, depending on the polarisation, it reflects 44% across c and 39% along c, a contrast of 5 points.", "Between 0.5 and 5 eV, a small sphere of it in water absorbs with its most prominent peak at 1.84 eV, where its cross-section for each volume is 16 μm² per μm³ and ε is 0.15 + 11i for the polarisation that absorbs most. By 5 eV that cross-section has risen further, to 66. The sphere's plasmon needs ε₁ near −3.5 and a small ε₂.", "From 2.27 eV to 2.83 eV, ε₁ is negative for one polarisation and positive for another, and that is the widest of several such stretches. But to count as hyperbolic it has to be larger in size than ε₂ in both, and no such range is 0.05 eV wide. Within that stretch it comes nearest at 2.48 eV, where ε is −2.2 + 16i across c and 5.2 + 17i along c.", "The remaining notes are on the crystal's structure and ground state.", "The crystal's relaxation moved far from the starting structure."]}, "run_times": {"this_property": ["r²SCAN single point with independent-particle optics (5 atoms, 576 k-points, 99 bands, k·p interpolation between the k-points): 63 s on 4 vCPUs (AMD EPYC)."]}}